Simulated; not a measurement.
{"formula": "SrMg2Al9", "space_group": "R-3m", "property": "optical response and colour of a metal", "method": {"name": "r²SCAN", "program": "dft", "known_error": "In our tests on 21 metals, its reflectance near 633 nm missed the measured one by 4 percentage points in the median, but by 19 to 28 in copper, TiN and AuAl₂, and in an earlier test by 38 in VN."}, "notes": ["The spectrum is that of independent particles, without local fields or spin–orbit coupling. The free electrons' damping isn't calculated, but taken as 0.1 eV. The transitions between bands are smeared by 0.1 eV, and their lifetimes, which would smooth peaks and dips, are left out.", "A reflectance is a flat surface's at normal incidence, and the colour is that of its mirror reflection in daylight. They and ε are means over polarisations. The film is free-standing and has that mean ε, and the sunlight is AM1.5G. The sphere is far smaller than the wavelength, and a value for a range is a mean over photon energy.", "The lowest plasmon is taken as the first energy at which ε₁ rises through zero with an ε₂ under 2, or under 5 if that zero is sharp. The strongest peak of energy loss can lie far higher. Over 8 eV ε₁ often grazes zero, so the plasmon can be many eV wide, and another zero could have counted. Its energy hasn't been tested against measurement."], "values": {"unscreened_plasma_energy_of_free_electrons_eV": 6.08, "least_unscreened_plasma_energy_over_polarisations_eV": 5.81, "polarisation_of_plasmon_and_onset": "along c", "lowest_plasmon_eV": 13.69, "interband_onset_eV": null, "reflectance_percent": {"450 nm": 78, "550 nm": 77, "633 nm": 77, "650 nm": 77}, "permittivity_at_633_nm": {"ε1": -24, "ε2": 27}, "interband_ε2": {"0.5 eV": 189, "0.75 eV": 103, "1 eV": 62, "1.25 eV": 41, "1.5 eV": 34, "2 eV": 26, "3 eV": 12, "5 eV": 2.4}, "plasmonic_quality_−ε1/ε2_at_633_nm": 0.91, "colour_CIELAB": {"L*": 90, "a*": 1, "b*": -1, "C*": 1}, "sunlight_absorbed_by_an_opaque_piece_percent": 19, "daylight_through_a_10_nm_film_percent": 14, "width_of_hyperbolic_range_eV": 0.0, "absorption_of_a_small_sphere_in_water_um2_per_um3": {"400 to 700 nm": 7.6, "700 to 1350 nm": 2.0}, "mean_interband_ε2_from_800_to_2500_nm": 76}, "structure": {"cell": {"a": 5.559, "c": 26.222}, "sites": [["Sr", "3a", 0, 0, 0], ["Mg", "6c", 0, 0, 0.145], ["Al", "3b", 0, 0, 0.5], ["Al", "6c", 0, 0, 0.335], ["Al", "18h", 0.1638, 0.8362, 0.2481]], "relaxed_in": "r²SCAN", "starting_structure": "a calculated one from the Alexandria database"}, "ground_state": {"method": "r²SCAN", "program": "dft", "energy_above_hull_meV_per_atom": 54, "magnetic_order": "none"}, "notes_on_the_results": {"notes": ["The free electrons' plasma energy is 6.08 eV (5.8 across c and 6.6 along c). The plasmon is given for light polarised along c, where the crystal conducts best. With the transitions between bands, the lowest plasmon lies at 13.69 eV, where that polarisation's ε₁ rises through zero and ε₂, with the free electrons' part, is 0.08.", "For light polarised along c, the ε₂ of the transitions between bands is already over 1 at 0.3 eV, the lowest energy that is looked at, so no onset is given. A clear window, in which it stays under 1 just above the plasmon, is looked for only where the plasmon lies under 5 eV.", "At 633 nm, depending on the polarisation, it reflects 74% across c and 83% along c, a contrast of 9 points.", "The absorption of a small sphere of it in water has no strong, clear peak between 0.5 and 5 eV, but rises to 79 μm² per μm³ by 5 eV. The sphere's plasmon needs ε₁ near −3.5 and a small ε₂."]}, "run_times": {"this_property": ["r²SCAN single point with independent-particle optics (12 atoms, 256 k-points, 104 bands, k·p interpolation between the k-points): 80 s on 4 vCPUs (AMD EPYC)."]}}